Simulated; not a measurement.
{"formula": "Ti4Ru3Cu", "space_group": "Pmmm", "property": "Mössbauer parameters", "of": {"nucleus": "99Ru"}, "method": {"name": "r²SCAN", "program": "dft", "known_error": "In our tests its isomer shifts missed 11 measured ones by 0.06 mm/s on average, of a range of 1.9."}, "notes": ["The parameters are for atoms at rest. Velocities are for the γ ray of 89.4 keV. The coupling is eQVzz, for the excited level's tabulated quadrupole moment Q of +231 mb (Stone, IAEA, INDC(NDS)-0833, 2021). A site's number counts its element's sites in the structure's order.", "The isomer shift is against Ru metal, from the density at the nucleus by a straight line that is fitted to the measured shifts of 11 sites. Four of those are complex ions, which we calculated in salts of our own choice. We haven't compared this nucleus's calculated couplings with measured ones.", "Where the asymmetry is near 1, the signs and Vzz's axis say little."], "structure": {"cell": {"a": 3.07, "b": 4.323, "c": 8.663}, "sites": [["Ti", "1a", 0, 0, 0], ["Ti", "1c", 0, 0, 0.5], ["Ti", "2r", 0, 0.5, 0.2495], ["Ru", "1f", 0.5, 0.5, 0], ["Ru", "2s", 0.5, 0, 0.2515], ["Cu", "1h", 0.5, 0.5, 0.5]], "relaxed_in": "r²SCAN", "starting_structure": "a calculated one from the Alexandria database"}, "values": {"sites": {"Ru1": {"isomer_shift_mm_per_s": 0.03, "quadrupole_coupling_mm_per_s": 0.06, "Vzz_1e21_V_per_m2": 0.84, "asymmetry": 0.62, "Vzz_axis": "along b"}, "Ru2": {"isomer_shift_mm_per_s": 0.12, "quadrupole_coupling_mm_per_s": -0.09, "Vzz_1e21_V_per_m2": -1.14, "asymmetry": 0.87, "Vzz_axis": "along a"}}, "mean_isomer_shift_mm_per_s": 0.09}, "ground_state": {"method": "r²SCAN", "program": "dft", "energy_above_hull_meV_per_atom": 43, "magnetic_order": "none"}, "notes_on_the_results": {"notes": ["By Löwdin's projections, Ru1's d orbitals hold 7.45 electrons, and dxy + dx²−y² − (dxz + dyz)/2 − dz² is −0.02, with z along the axis of Vzz; Ru2's d orbitals hold 7.45 electrons, and dxy + dx²−y² − (dxz + dyz)/2 − dz² is +0.02, with z along the axis of Vzz. These counts move charge from anions to cations, so they compare only between sites with like neighbours, and to about 0.03 electron. A positive imbalance makes Vzz more positive, but uneven p orbitals, which aren't counted, often outweigh it."]}, "run_times": {"this_property": ["r²SCAN single point with electric field gradients, 2 runs (8 atoms): 13 s (1,632 k-points) and 36 s (3,458 k-points) on 16 vCPUs (AMD EPYC).", "r²SCAN single point (8 atoms, 704 k-points): 51 s on 4 vCPUs (Intel Xeon).", "Together these used 16 vCPU-minutes."]}}